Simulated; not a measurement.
{"formula": "Sr9In4", "space_group": "I4/m", "property": "magnetic moments under pressure", "method": {"name": "r²SCAN, from cells of slightly less and more volume with the shape and atoms relaxed, at 0 K", "program": "dft", "known_error": "In our tests of r²SCAN on three strongly magnetic metals, the net moment's fall with pressure was within 12% of the measured one in two of them, but three times too small in YFe₂, and in 29 crystals whose d ln m/d ln V was 1 or more, another meta-GGA found no magnetic order in half, and typically differed by a factor of two in the rest."}, "caution": "The crystal's structure or ground state is in some doubt; see the notes after the results.", "structure": {"cell": {"a": 13.515, "c": 5.718}, "sites": [["Sr", "2a", 0, 0, 0], ["Sr", "8h", 0.1122, 0.3796, 0], ["Sr", "8h", 0.3129, 0.6089, 0], ["In", "8h", 0.0957, 0.7608, 0]], "relaxed_in": "r²SCAN", "starting_structure": "a calculated one, made by putting other elements into a structure from the Materials Project or the Crystallography Open Database and relaxing it with the learned potential PET-OMat"}, "values": {"log_moment_slope_with_log_volume": 4.33, "hydrostatic_bulk_modulus_GPa": 21.7}, "ground_state": {"method": "r²SCAN", "program": "dft", "energy_above_hull_meV_per_atom": 19, "magnetic_order": "ferromagnetic", "kind_of_order_is_decided_in_this_method": false}, "notes_on_the_results": {"notes": ["With 2% less and more volume (steps of 0.02 in ln V), and the shape and atoms relaxed, in the same magnetic order, the pressure changes by +0.45 and −0.42 GPa, which is a bulk modulus of 21.7 GPa. Each 1% of volume changes a by 0.38% and c by 0.24%.", "The integral of the spin density's size, which is 0.12 μB per atom, changes by −8.96% when squeezed and by +8.35% when stretched, so d ln m/d ln V is 4.33. The net moment changes by +0.025 and −0.033 μB per formula unit.", "The remaining notes are on the crystal's structure and ground state.", "The magnetic order is undecided, since a rougher run with opposed spins, which are slight within the atomic spheres, ended near or below parallel spins and wasn't followed up. DFT often gives a metal weak moments that the real one lacks, so this one's may not be real."]}, "run_times": {"this_property": ["r²SCAN relaxation in a fixed cell, 9 runs (13 atoms, 180 k-points, spin-polarised): from 1.7 min (1 step) to 4.0 min (4 steps) on 16 vCPUs (AMD EPYC), summing to 24 min."]}}